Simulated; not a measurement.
{"formula": "Cs3AmO2Cl4", "space_group": "C2/c", "property": "Bader charges", "method": {"name": "r²SCAN+rVV10, with Bader's analysis of the density", "program": "our DFT code", "known_error": "In our tests on over 100 crystals, our DFT code's and VASP's mean charges of an element differed by 0.01 e in the median, and by about 0.3 e at most, in perchlorates, where our DFT code's match a calculation with all the electrons."}, "notes": ["A Bader charge is not an oxidation state: in a salt it's usually smaller, and in an alloy it also counts how the atoms share the space.", "Our own script averages the atoms' charges, and gives any maximum of the density on a bond between two like atoms of a non-metal or metalloid to those atoms.", "The values leave out spin–orbit coupling.", "The remaining notes are on the crystal's structure and ground state.", "Nearly all the compounds of Am from which the hull is built are copies of like elements' compounds, so a missing competing phase is likelier than usual.", "A partly filled 5f shell has several states in r²SCAN, and a calculation can end in one that is up to 0.1 eV per atom above the lowest, with another gap and another ranking of the magnetic orders. In our tests against measurement, r²SCAN bound trivalent americium too weakly, by about 0.8 eV for each Am atom, and tetravalent by 0.4. So it can make americium divalent where it really isn't.", "r²SCAN puts the filled 5f levels of americium too high and the empty ones too low, so the real gap may be much wider than r²SCAN's, as it was by 1.5 to 2 eV in our tests of three dioxides.", "With spin–orbit coupling a gap in r²SCAN+rVV10 is usually too narrow, so it needn't be nearer the real one than the gap without.", "r²SCAN+rVV10 can choose the wrong magnetic order, or give one to a crystal that really has none."], "caution": "The crystal's structure or ground state is in some doubt; see the notes after the results.", "values": {"mean_charges_e": {"Cs": 0.88, "Am": 2.27, "O": -0.91, "Cl": -0.77}, "mean_basin_volumes_Å3": {"Cs": 37.5, "Am": 16.7, "O": 17.2, "Cl": 35.2}}, "structure": {"cell": {"a": 15.628, "b": 7.101, "c": 12.592, "beta": 117.32}, "sites": [["Cs", "4e", 0, 0.0754, 0.25], ["Cs", "8f", 0.1485, 0.3093, 0.625], ["Am", "4c", 0.25, 0.25, 0], ["O", "8f", 0.1984, 0.1038, 0.868], ["Cl", "8f", 0.0965, 0.1799, 0.0458], ["Cl", "8f", 0.1543, 0.4442, 0.3636]], "relaxed_in": "r²SCAN+rVV10", "starting_structure": "a guess, made by putting other elements into another crystal's structure, with its cell estimated from like compounds, by learned potentials and a fit to DFT's volumes"}, "ground_state": {"method": "r²SCAN+rVV10", "program": "our DFT code", "energy_above_hull_meV_per_atom": 38, "magnetic_order": "ferromagnetic", "kind_of_order_is_decided_in_this_method": false}, "notes_on_the_results": {"notes": ["The remaining notes are on the crystal's structure and ground state.", "The ground state's moments on americium are the spins alone, without the orbital moments that spin–orbit coupling brings. The real moments on americium, and their order, may be quite different, or they may vanish.", "The magnetic order is undecided, since the lowest states are too close to rank with confidence. The spins lie 7.1 Å or more apart and hardly couple, so they would be paramagnetic at all but the lowest temperatures."]}, "run_times": {"this_property": ["Our DFT code, r²SCAN+rVV10 single point with Bader charges (20 atoms, 100 k-points, spin-polarised): 2.1 min on 16 vCPUs (Intel Xeon)."]}}